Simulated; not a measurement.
{"formula": "Cs3Ag(SeO4)2", "space_group": "P-3m1", "property": "effective masses", "method": {"name": "r²SCAN without spin–orbit coupling or phonons, as the bare bands' conductivity masses, averaged over each edge's carriers at 300 K", "program": "The DFT code and BoltzTraP2 26.3.1", "known_error": "We have no test on bands as narrow as its holes', whose masses depend strongly on the functional, and whose real carriers often hop as small polarons, while in our tests the electrons' masses of 12 semiconductors were 8% off HSE06's."}, "notes": ["A carrier's mass is the harmonic mean over directions.", "The distance to the next band is the least at one k-point, among the states within 0.1 eV of the edge.", "The remaining notes are on the crystal's structure and ground state.", "r²SCAN puts Cu's and Ag's filled d levels too high, so such a compound's gap is typically 0.8 to 1.5 eV too narrow, and can close."], "values": {"electron_mass_mₑ": 0.52, "electron_masses_by_direction_mₑ": {"in the ab plane": 0.45, "along c": 0.75}, "electron_density_of_states_mass_mₑ": 0.52, "effective_density_of_conduction_states_at_300_K_per_cm3": 9.4e+18, "conduction_bottom_at": "Γ", "distance_to_the_next_conduction_band_eV": 1.64, "hole_mass_mₑ": 5.8, "hole_masses_by_direction_mₑ": {"in the ab plane": 4.7, "along c": 11}, "hole_density_of_states_mass_mₑ": 15, "effective_density_of_valence_states_at_300_K_per_cm3": 1.5e+21, "valence_top_at": "A", "distance_to_the_next_valence_band_eV": 0.0}, "structure": {"cell": {"a": 6.238, "c": 8.164}, "sites": [["Cs", "1a", 0, 0, 0], ["Cs", "2d", "1/3", "2/3", 0.3155], ["Ag", "1b", 0, 0, 0.5], ["Se", "2d", "1/3", "2/3", 0.7538], ["O", "2d", "1/3", "2/3", 0.9541], ["O", "6i", 0.1889, 0.8111, 0.6838]], "relaxed_in": "r²SCAN", "starting_structure": "a calculated one from the Alexandria database"}, "ground_state": {"method": "r²SCAN", "program": "dft", "energy_above_hull_meV_per_atom": 29, "magnetic_order": "none"}, "notes_on_the_results": {"notes": ["Two bands meet at the valence top, to within 5 meV."]}, "run_times": {"this_property": ["r²SCAN single point with band energies (14 atoms, 36 k-points, bands at 31 k-points): 18 s on 4 vCPUs (Intel Xeon).", "r²SCAN single point with band energies, 4 runs (14 atoms, 36 k-points): from 12 s (bands at 118 k-points) to 31 s (bands at 320 k-points) on 16 vCPUs (Intel Xeon), summing to 74 s.", "BoltzTraP2, band interpolation and Boltzmann transport (14 atoms, 7 bands, 302 irreducible k-points): 8 s on 4 vCPUs (Intel Xeon).", "Together these used 21 vCPU-minutes."]}}